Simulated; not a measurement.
{"formula": "NbMo14Cr", "space_group": "P4/mmm", "property": "optical response and colour of a metal", "method": {"name": "r²SCAN", "program": "dft", "known_error": "In our tests on 21 metals, its reflectance near 633 nm missed the measured one by 4 percentage points in the median, but by 19 to 28 in copper, TiN and AuAl₂, and in an earlier test by 38 in VN."}, "notes": ["The spectrum is that of independent particles, without local fields or spin–orbit coupling. The free electrons' damping isn't calculated, but taken as 0.1 eV. The transitions between bands are smeared by 0.1 eV, and their lifetimes, which would smooth peaks and dips, are left out.", "A reflectance is a flat surface's at normal incidence, and the colour is that of its mirror reflection in daylight. They and ε are means over polarisations. The film is free-standing and has that mean ε, and the sunlight is AM1.5G. The sphere is far smaller than the wavelength, and a value for a range is a mean over photon energy.", "The lowest plasmon is taken as the first energy at which ε₁ rises through zero with an ε₂ under 2, or under 5 if that zero is sharp. The strongest peak of energy loss can lie far higher. Over 8 eV ε₁ often grazes zero, so the plasmon can be many eV wide, and another zero could have counted. Its energy hasn't been tested against measurement.", "The remaining notes are on the crystal's structure and ground state.", "r²SCAN puts the magnetic metals Cr, Fe and Co too low in energy beside many of their compounds, so one that has been made can seem unstable, most of all where that element is among its competing phases."], "values": {"unscreened_plasma_energy_of_free_electrons_eV": 7.39, "polarisation_of_plasmon_and_onset": "none, as they are those of the mean ε", "lowest_plasmon_eV": 11.17, "interband_onset_eV": null, "reflectance_percent": {"450 nm": 58, "550 nm": 61, "633 nm": 62, "650 nm": 62}, "permittivity_at_633_nm": {"ε1": -0.5, "ε2": 34}, "interband_ε2": {"0.5 eV": 26, "0.75 eV": 21, "1 eV": 22, "1.25 eV": 23, "1.5 eV": 29, "2 eV": 33, "3 eV": 23, "5 eV": 19}, "plasmonic_quality_−ε1/ε2_at_633_nm": 0.01, "colour_CIELAB": {"L*": 83, "a*": -1, "b*": 3, "C*": 3}, "sunlight_absorbed_by_an_opaque_piece_percent": 34, "daylight_through_a_10_nm_film_percent": 12, "width_of_hyperbolic_range_eV": 0.0, "absorption_of_a_small_sphere_in_water_um2_per_um3": {"400 to 700 nm": 9.3, "700 to 1350 nm": 4.2}, "mean_interband_ε2_from_800_to_2500_nm": 23}, "structure": {"cell": {"a": 6.287, "c": 6.285}, "sites": [["Nb", "1a", 0, 0, 0], ["Mo", "1b", 0, 0, 0.5], ["Mo", "1d", 0.5, 0.5, 0.5], ["Mo", "2e", 0, 0.5, 0.5], ["Mo", "2f", 0, 0.5, 0], ["Mo", "8r", 0.2532, 0.2532, 0.2492], ["Cr", "1c", 0.5, 0.5, 0]], "relaxed_in": "r²SCAN", "starting_structure": "a calculated one from the Alexandria database"}, "ground_state": {"method": "r²SCAN", "program": "dft", "energy_above_hull_meV_per_atom": 42, "magnetic_order": "none"}, "notes_on_the_results": {"notes": ["The mean ε₁ first rises through zero at 1.42 eV, but with an ε₂ of 29 that is too damped to count as a plasmon. The lowest zero that is sharp, or has little loss, is the plasmon at 11.17 eV.", "Up to 8 eV, the mean ε₂ of the transitions between bands has a local peak of 36 at 1.8 eV. It is already over 1 at 0.3 eV, the lowest energy that is looked at, so no onset is given. A clear window, in which it stays under 1 just above the plasmon, is looked for only where the plasmon lies under 5 eV.", "The absorption of a small sphere of it in water has no strong, clear peak between 0.5 and 5 eV, but rises to 22 μm² per μm³ by 5 eV. The sphere's plasmon needs ε₁ near −3.5 and a small ε₂.", "From 1.97 eV to 2.15 eV, ε₁ is negative for one polarisation and positive for another. But to count as hyperbolic it has to be larger in size than ε₂ in both, and no such range is 0.05 eV wide. Within that stretch it comes nearest at 2.04 eV, where ε is −0.55 + 33i across c and 0.21 + 33i along c."]}, "run_times": {"this_property": ["r²SCAN single point with independent-particle optics (16 atoms, 250 k-points, 269 bands, k·p interpolation between the k-points): 3.9 min on 4 vCPUs (Intel Xeon)."]}}